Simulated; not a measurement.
{"formula": "Ca2Mg2Bi3", "space_group": "C2/m", "property": "refractive index and optical absorption", "method": {"name": "r²SCAN+rVV10 by independent particles, moved to HSE06's gap, without excitons, local fields, phonons or spin–orbit coupling", "program": "dft", "known_error": "In our test on PbTe, whose gap spin–orbit coupling nearly closes, this method falsely made it a solar cell of 28% efficiency."}, "notes": ["If p, d or f levels of Bi form a band edge, spin–orbit coupling mixes them, which can brighten a weak or forbidden transition, though not one that parity forbids, and can shrink the spread between polarisations.", "The onsets share the error of HSE06's gap. In our tests on 56 compounds of Tl, Pb or Bi, HSE06 without spin–orbit coupling missed the measured gap by 0.5 eV on average, and was usually too wide.", "Coordinates of k are in the reciprocal axes of the conventional cell.", "The remaining notes are on the crystal's structure and ground state.", "The ground state's two gaps alone don't show whether spin–orbit coupling has inverted the bands.", "Without spin–orbit coupling, the gap in r²SCAN+rVV10 of a compound of Pb, Bi or Po can be far wider than the real one, as it is in PbTe and Bi₂Te₃.", "With spin–orbit coupling a gap in r²SCAN+rVV10 is usually too narrow, unless the bands are inverted, so it needn't be nearer the real one than the gap without."], "caution": "Some of these results are doubtful; see the notes after them.", "structure": {"cell": {"a": 16.977, "b": 4.728, "c": 12.895, "beta": 125.4}, "sites": [["Ca", "4i", 0.1077, 0, 0.4586], ["Ca", "4i", 0.2351, 0, 0.828], ["Mg", "4i", 0.0829, 0, 0.1588], ["Mg", "4i", 0.4508, 0, 0.1824], ["Bi", "4i", 0.132, 0, 0.9779], ["Bi", "4i", 0.3408, 0, 0.6773], ["Bi", "4i", 0.4033, 0, 0.3702]], "relaxed_in": "r²SCAN+rVV10", "starting_structure": "a calculated one from the Alexandria database"}, "values": {"refractive_index_at_long_wavelengths": 3.65, "electronic_permittivity": 13.3, "refractive_index_at_589_nm": 3.98, "refractive_index_at_589_nm_by_polarisation": {"at 59° from a": 3.79, "along b": 3.94, "at 23° from c": 4.23}, "birefringence_at_long_wavelengths": 0.505, "birefringence_at_589_nm": 0.437, "abbe_number": null, "onset_of_direct_absorption_at_1_per_μm_eV": 0.81, "onset_above_band_gap_eV": 0.29, "onset_of_direct_absorption_at_10_per_μm_eV": 1.48, "direct_absorption_at_589_nm_per_μm": 18, "efficiency_of_an_ideal_solar_cell_0.5_μm_thick_by_direct_absorption_percent": 13.2}, "ground_state": {"method": "r²SCAN+rVV10", "program": "dft", "energy_above_hull_meV_per_atom": 25, "magnetic_order": "none"}, "notes_on_the_results": {"notes": ["Spin–orbit coupling takes much of HSE06's gap, so this spectrum, which lacks it, may be far from the real one.", "Every transition is moved up by 0.14 eV, which makes the least direct gap 0.61 eV, as in HSE06. The band gap in HSE06 is 0.52 eV, and without phonons nothing is absorbed between the two.", "The transition across r²SCAN+rVV10's least direct gap, at a point near k = (0.34, 0, 0.1), is weak: its Kane energy 2|p|²/m is 0.42 eV, as a mean over polarisations. The first transition at that point whose mean Kane energy is 1 eV or more lies 0.73 eV higher.", "Some polarisation reaches 1 per μm at 0.64 eV, and each has done so by 0.97 eV. But they don't all reach it at once until 1.23 eV.", "Up to 8 eV, the mean ε₂, smoothed by 0.1 eV, has a peak of 21 at 3.4 eV.", "Light of 589 nm lies above the direct gap, so the index there is the real part of a complex one, which we haven't tested and which can change fast with the wavelength. The mean index rises by 0.4355 from 656 to 486 nm, for an Abbe number of 6.8, which doesn't count, since the crystal absorbs at or near those wavelengths.", "Sunlight (AM1.5G) offers 66.1 mA/cm² above the band gap of 0.52 eV, of which a film 500 nm thick on a mirror, with no reflection at its front, absorbs 55.7 by direct transitions. With only the radiative loss of a perfect absorber with that gap, a film's efficiency would be 13.2%.", "Spin–orbit coupling, which is left out, narrows the least direct gap by 0.48 eV, and may move the onsets by as much. A solar cell's efficiency could be far from this one.", "Spin–orbit coupling may invert these bands, which would make this spectrum's edge false."]}, "run_times": {"this_property": ["HSE06 single point with band energies (14 atoms, 54 k-points, bands at 8 k-points): 31 s on 32 vCPUs (AMD EPYC).", "r²SCAN+rVV10 single point with independent-particle optics (14 atoms, 108 k-points, 179 bands, k·p interpolation between the k-points): 47 s on 16 vCPUs (AMD EPYC).", "r²SCAN+rVV10 single point with independent-particle optics (14 atoms, 108 k-points, 1 k-point for the optics, 39 empty bands): 24 s on 16 vCPUs (AMD EPYC).", "Together these used 35 vCPU-minutes."]}}